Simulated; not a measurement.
{"formula": "RhSe2", "space_group": "Pnma", "property": "orbital make-up of the electronic states", "method": {"name": "r²SCAN, with Löwdin's projections of the states", "program": "our DFT code", "known_error": "In our tests on 61 crystals, our DFT code and VASP agreed within 0.05 eV on a centre and 1 point on a share nine times in ten, but another choice of orbitals often changes a share by 10 to 60% of itself, and typically moves a centre by 0.1 eV, or by 0.3 for an early metal's d and 0.7 for a metal's p."}, "notes": ["Our DFT code projects the states on free atoms' orbitals, made orthogonal by Löwdin's method, and our own script averages over energy, so counts and shares are approximate.", "A shell's centre is the mean energy of the middle 80% of its filled states, over all its element's atoms, and its marks are the means around their 10% and 90% points. Its count includes its share of the bonds, so a formally empty shell has one too.", "Energies are from the Fermi level, and states are counted down to −12 eV, or −17 for Se 4p. A shell may have gaps between its marks, so its centre is a mean and needn't be a level. Weight in a distant band can pull a mark far out, and the centre too.", "Densities of states are of both spins, and are converged to about 5%, except beside narrow peaks and in dips. Those at the Fermi level are averaged over about 0.1 eV, so beside a steep edge they take in its tail.", "The rest of the states lies in shells that aren't named, such as most elements' outer s, or in no orbital, as between the atoms. Most metals' empty p shells aren't projected on, so their neighbours' counts and shares take in part of that weight.", "These states are calculated without spin–orbit coupling, which would split Se 4p."], "values": {"filled_shells": {"Rh 4d": {"electrons_per_atom": 8.0, "centre_eV": -3.21, "lower_mark_eV": -5.6, "upper_mark_eV": -1.5}, "Se 4p": {"electrons_per_atom": 4.2, "centre_eV": -4.05, "lower_mark_eV": -6.6, "upper_mark_eV": -1.1}}, "states_at_the_fermi_level_per_eV_per_atom": 0.16, "mean_states_per_eV_per_atom_in_ranges_from_the_fermi_level": {"−1.5 to 0 eV": 0.51, "−0.3 to 0 eV": 0.19, "0 to 0.3 eV": 0.16, "0 to 1.5 eV": 0.5}, "shares_at_the_fermi_level_percent": {"Se 4p": 60, "Rh 4d": 32, "the rest": 8}, "states_at_the_fermi_level_per_eV_per_atom_of_its_element": {"Rh 4d": 0.15, "Se 4p": 0.14}}, "structure": {"cell": {"a": 21.113, "b": 3.729, "c": 5.994}, "sites": [["Rh", "4c", 0.0756, 0.25, 0.0743], ["Rh", "4c", 0.3052, 0.25, 0.0556], ["Se", "4c", 0.1215, 0.25, 0.4525], ["Se", "4c", 0.2634, 0.25, 0.6788], ["Se", "4c", 0.3597, 0.25, 0.4298], ["Se", "4c", 0.4926, 0.25, 0.7236]], "relaxed_in": "r²SCAN", "starting_structure": "a calculated one from the Materials Project"}, "ground_state": {"method": "r²SCAN", "program": "our DFT code", "energy_above_hull_meV_per_atom": 0, "magnetic_order": "none"}, "notes_on_the_results": {"notes": ["Within 1.5 eV of the Fermi level the density of states, per eV and atom and averaged over about 0.1 eV, is highest (1.07) at −1.20 eV. Within 1.5 eV of the Fermi level it is lowest (0.13) at +0.10 eV."]}, "run_times": {"this_property": ["Our DFT code, r²SCAN single point with density of states (24 atoms, 180 k-points, 792-point k-mesh for the density of states): 2.3 min on 16 vCPUs (AMD EPYC)."]}}